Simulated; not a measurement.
{"formula": "BaLaAuSeS2", "space_group": "Cmcm", "property": "point defect", "of": {"defect": "F on S's site"}, "method": {"name": "r²SCAN+rVV10 supercell at one k-point, searched from several starting structures in PBEsol, corrected for its size, and set against HSE06's band edges", "program": "VASP 6.6.1, with our DFT code for the band edges and the permittivity, and pydefect 0.10.1 for the correction"}, "notes": ["Charges from +1 to −1 were calculated, in a supercell of 60 atoms whose images lie 10.9 Å apart. There, at one mean-value k-point, away from Γ, VASP relaxed twelve defect structures with PBEsol, and then, with r²SCAN+rVV10, the best at each charge that the defect held. A relaxation stops, often at its first step in the second functional, once it is predicted to gain under 4 meV more in the first or 8 meV in the second, and that gain is counted. One that runs out of steps may have up to 50 meV left. The size correction (after Kumagai and Oba) uses a static permittivity of 12.2 to 19.1 by axis.", "F₂ is taken as no richer than at 1000 K and 1 bar, and all else is at 0 K.", "The remaining notes are on the crystal's structure and ground state.", "The gap in r²SCAN+rVV10 is typically 20 to 30% too narrow, by our tests."], "caution": "Some of these results are doubtful; see the notes after them.", "structure": {"cell": {"a": 4.231, "b": 13.939, "c": 10.941}, "sites": [["Ba", "4c", 0, 0.2414, 0.25], ["La", "4a", 0, 0, 0], ["Au", "4c", 0, 0.5334, 0.25], ["Se", "4c", 0, 0.9139, 0.25], ["S", "8f", 0, 0.3636, 0.5637]], "relaxed_in": "r²SCAN+rVV10", "starting_structure": "a calculated one from the Open Quantum Materials Database"}, "values": {"host_band_gap_eV": 2.43, "stable_charges": [1, -1], "further_charges_may_be_stable": true, "transition_levels": [{"charges": "+1/-1", "above_valence_band_eV": 1.46, "below_conduction_band_eV": 0.97}], "formation_energy_with_fermi_level_at_valence_band_top_eV": {"+1": 0.83, "-1": 3.75}, "formation_energy_with_fermi_level_in_mid_gap_eV": 2.04, "growth_for_these_energies": {"favours_the_defect": "most", "chemical_potentials_from_elements_at_0_K_eV": {"F": -4.33, "S": -0.38}, "in_equilibrium_with": ["the phases into which the crystal would decompose, in its place", "solid LaS₂ from the Materials Project", "solid LaSF from the Materials Project"]}}, "ground_state": {"method": "r²SCAN+rVV10", "program": "our DFT code", "energy_above_hull_meV_per_atom": 44, "magnetic_order": "none"}, "notes_on_the_results": {"notes": ["Aligned by the mean electrostatic potential, HSE06's valence-band top lies 0.32 eV below r²SCAN+rVV10's, and its conduction-band bottom 0.16 eV above r²SCAN+rVV10's, whose gap is 1.95 eV with the supercell's settings. These values leave out spin–orbit coupling, which narrows the ground state's gap by 0.02 eV. Unless it is said below, a deep level stays put while those edges move, so its depth changes by that edge's shift.", "The level (+1/−1) takes more than one electron at once, but there the charge 0 lies 0.06 eV higher with its electron self-trapped (and its self-interaction taken out), so near that a negative U isn't shown.", "At a charge of +1, it has 2 La at 2.42 Å, where S had 1 Au at 2.49 Å, 2 La at 2.93 Å and 2 Ba at 3.28 Å (of which 2 Ba are now 4.02 to 4.05 Å away and 1 Au is now 2.96 Å away), and lies 0.7 Å off the site. At a charge of −1, it has 2 La at 2.47 Å and 1 Ba at 2.78 Å, where S had 1 Au at 2.49 Å, 2 La at 2.93 Å and 2 Ba at 3.28 Å (of which 2 Ba are now 4.62 Å away and 1 Au is now 3.14 Å away), and lies 1.3 Å off the site.", "These energies put the crystal 44 meV per atom above its competing phases of other formulas, so it is taken as level with them, which narrows the chemical potentials' range or fixes them.", "The following capture's numbers are only for information, and aren't settled, since one of its two states is never stable. At a charge of 0 the defect can capture a hole from the valence-band top, which frees 1.53 eV. The atoms then move, by 11.4 amu^½ Å in mass-weighted distance, and give 1.06 eV to phonons, so the emission peaks at 0.46 eV. Of that relaxation, 0.15 eV is the correction for the cell's size, mostly for the ions' polarisation beyond it. The motion and its forces are only those within the cell. By the forces that set off that motion, the phonons' mean energy is 15 meV, and so the Huang–Rhys factor is 73. That makes the band 0.29 eV wide at half its height in the cold, and 0.56 eV at 300 K. The two states' parabolas cross 0.05 eV up, which is the classical barrier to capture without light. Any error in HSE06's gap passes into these energies. This capture is at the level (+1/0), 1.53 eV above the valence-band top and 0.90 eV below the conduction-band bottom. That isn't among the levels above, since the state at a charge of 0 misses being stable by 0.06 eV where it comes nearest. In that state the electron traps itself. 33% of its orbital is on one Au, with 11% on one S, 17% in all on two Se and 6% on one La nearby. The Au's bond to S, of 2.42 Å, lengthens by 0.09 Å, and its 2 bonds to Se, of 2.55 Å, lengthen by 0.21 Å. The Au moves 0.68 Å relative to those neighbours.", "Much of the conduction-band bottom lies on La, whose 4f levels r²SCAN+rVV10 misplaces, so the defect's levels are less sure than usual.", "With the Fermi level at the valence-band top, the formation energy is 2.35 eV at a charge of 0. By these runs that charge is never stable.", "Only the nearest neighbours are listed, so longer bonds may be left out. HSE06 often makes so wide a gap too narrow, by a few tenths of an eV or, in the widest, by over 2 eV, so levels may lie further from one edge or both than is given, and one just inside the true gap may be missed. The edges' error also passes into the formation energies of charged states, and of those with a shallow or localised carrier."], "on_the_method": {"known_error": "Twenty donors' levels were 0.15 eV from measured ones on average, but the seven deeper than 0.1 eV were 0.4 off and the worst 1.4; formation energies were 0.5 eV off for Schottky and Frenkel pairs, nearly all in halides, and a like calculation of neutral oxygen vacancies was 0.8 eV off."}}, "run_times": {"this_property": ["Our DFT code, r²SCAN single point, 2 runs (12 atoms): 14 s (48 k-points) and 22 s (144 k-points) on 4 vCPUs (AMD EPYC).", "Our DFT code, r²SCAN single point with band energies (12 atoms, 48 k-points, bands at 52 k-points): 9 s on 16 vCPUs (AMD EPYC).", "Our DFT code, r²SCAN single point with band energies, 2 runs (12 atoms, 48 k-points, bands at 8 k-points): 10 to 19 s each on 4 vCPUs (AMD EPYC).", "Our DFT code, HSE06 single point with band energies (12 atoms, 48 k-points, bands at 2 k-points): 3.4 min on 16 vCPUs (AMD EPYC).", "Our DFT code, r²SCAN single point with band energies (12 atoms, 81 k-points, bands at 4 k-points): 12 s on 4 vCPUs (AMD EPYC).", "Our DFT code, r²SCAN DFPT Γ-point phonons, permittivity and Born charges with their ground state (12 atoms, 81 k-points, further k-points of its own for the field's response): 57 s on 16 vCPUs (AMD EPYC).", "pydefect, finite-size charge corrections, 14 runs: 2 to 4 s each on 4 vCPUs, summing to 40 s.", "Its runs, timed or not, include those on the perfect crystal, and any on an element, but not those behind its hull of competing phases."]}}